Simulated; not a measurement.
{"formula": "Ba7CuAu4", "space_group": "Cm", "property": "relaxed structure and formation energy", "method": {"name": "r²SCAN", "program": "dft", "known_error": "On alloys and other crystals with few anions or none in our tests, it missed measured formation enthalpies by 0.05 eV per atom and volumes by 1.5% on average. Its competing phases and elements may have used any of our builds. Put on one zero, their energies agreed within 0.13 meV per atom in nine of ten, but about one magnetic run in fifty ended in another state."}, "notes": ["A learned potential took the relaxation's first steps, and DFT finished it. No distortion of lower symmetry was looked for, except any that an order of spins or orbitals brings, so the crystal may be unstable against one.", "The values with spin–orbit coupling rest on a further run, with no atom moved. All the others leave it out.", "The hull is built from a list of measured and predicted phases of these elements, in the same method. Most of those were relaxed by a learned potential and then loosely by DFT, which in a few left the potential's cell as it was.", "In our tests the cohesive energies of 22 transition metals missed by 0.4 eV per atom on average, and a compound carries its elements' errors in proportion.", "The states at the Fermi level are averaged over about 0.1 eV.", "A label such as Ba1 counts that element's sites, in the structure's order.", "The formation energy is relative to bcc Ba, fcc Cu and fcc Au.", "Our list of phases has no other structure of this formula, so none was compared."], "structure": {"cell": {"a": 15.513, "b": 4.582, "c": 14.067, "beta": 104.02}, "sites": [["Ba", "2a", 0, 0, 0], ["Ba", "2a", 0.0805, 0, 0.5662], ["Ba", "2a", 0.3009, 0, 0.4254], ["Ba", "2a", 0.3861, 0, 0.7338], ["Ba", "2a", 0.5418, 0, 0.2816], ["Ba", "2a", 0.6941, 0, 0.8329], ["Ba", "2a", 0.779, 0, 0.1405], ["Cu", "2a", 0.1571, 0, 0.2073], ["Au", "2a", 0.0401, 0, 0.7832], ["Au", "2a", 0.3386, 0, 0.9687], ["Au", "2a", 0.7419, 0, 0.5981], ["Au", "2a", 0.9241, 0, 0.3571]], "relaxed_in": "r²SCAN", "before_relaxation": {"source": "a calculated one from the Alexandria database", "space_group": "Cm", "cell": {"a": 15.684, "b": 4.63, "c": 14.225, "beta": 104.42}, "sites": [["Ba", "2a", 0, 0, 0], ["Ba", "2a", 0.0788, 0, 0.5657], ["Ba", "2a", 0.2981, 0, 0.4238], ["Ba", "2a", 0.3853, 0, 0.7343], ["Ba", "2a", 0.5401, 0, 0.281], ["Ba", "2a", 0.6937, 0, 0.8314], ["Ba", "2a", 0.7785, 0, 0.1405], ["Cu", "2a", 0.1559, 0, 0.2068], ["Au", "2a", 0.0395, 0, 0.7829], ["Au", "2a", 0.3373, 0, 0.97], ["Au", "2a", 0.7414, 0, 0.5962], ["Au", "2a", 0.9224, 0, 0.3571]]}}, "values": {"formation_energy_eV_per_atom": -0.509, "energy_above_hull_meV_per_atom": 46, "cohesive_energy_eV_per_atom": 3.16, "band_gap_eV": 0.0, "states_at_fermi_level_per_eV_per_atom": 0.67, "unenhanced_sommerfeld_coefficient_mJ_per_K2_per_mol_of_atoms": 1.58, "density_g_per_cm3": 6.21, "volume_Å3_per_atom": 40.42, "magnetic_order": "none", "formation_energy_with_spin_orbit_eV_per_atom": -0.504, "band_gap_with_spin_orbit_eV": 0.0, "states_at_fermi_level_with_spin_orbit_per_eV_per_atom": 0.66, "dimensions_of_bonding": 3, "is_polar": true, "nearest_neighbours_Å": {"Ba–Cu": 3.23, "Ba–Au": 3.26}, "neighbours": {"Ba1": "3 Au (1 at 3.26 and 2 at 3.34 Å) and 1 Cu at 3.32 Å", "Ba2": "4 Au (1 at 3.26, 1 at 3.33 and 2 at 3.34 Å)", "Ba3": "4 Au (2 at 3.27 and 2 at 3.62 Å), 1 Cu at 3.33 Å and 1 Ba at 4.22 Å", "Ba4 and Ba6": "5 Au at 3.26 to 3.56 Å and 3 Ba at 4.21 to 4.25 Å", "Ba5": "2 Cu at 3.23 Å and 2 Au at 3.26 Å", "Ba7": "2 Cu at 3.25 Å, 3 Au (1 at 3.32 and 2 at 3.61 Å) and 1 Ba at 4.21 Å", "Cu": "6 Ba at 3.23 to 3.33 Å [octahedron, angles 86 to 96°]", "Au1": "6 Ba at 3.26 Å [octahedron, angles 84 to 96°]", "Au2 and Au3": "7 Ba at 3.34 to 3.62 Å", "Au4": "6 Ba at 3.26 to 3.33 Å [octahedron, angles 87 to 95°]"}, "lowest_mixture_of_other_formulas": [{"formula": "Ba3Au2", "space_group": "R-3", "share_of_atoms": 0.556, "formation_energy_eV_per_atom": -0.657, "structure_is_from": "the Materials Project"}, {"formula": "Ba2Au", "space_group": "Fd-3m", "share_of_atoms": 0.333, "formation_energy_eV_per_atom": -0.562, "structure_is_from": "Alexandria"}, {"formula": "BaCu3", "space_group": "R-3m", "share_of_atoms": 0.111, "formation_energy_eV_per_atom": -0.028, "structure_is_from": "Alexandria"}], "energy_above_that_mixture_meV_per_atom": 46}, "notes_on_the_results": {"notes": ["No lower state came from starting with parallel spins. The relaxation ended with a net 0.11 μB in its cell of 12 atoms, which counts as only a trace, so the final run had no spin."]}, "run_times": {"relaxation_and_ground_state": ["The learned potential PET-MAD, first guess at the structure, which DFT may not use (12 atoms): 18 s on 4 vCPUs (AMD EPYC).", "r²SCAN single point, 2 runs (12 atoms): 25 s (80 k-points, light settings) and 51 s (25 k-points, spin-polarised) on 4 vCPUs (AMD EPYC).", "r²SCAN single point, 2 runs (12 atoms, 80 k-points, spin-polarised, light settings): 22 to 30 s each on 16 vCPUs (AMD EPYC).", "r²SCAN relaxation, 2 runs (12 atoms): 40 s (225 k-points, 3 steps) and 1.8 min (108 k-points, spin-polarised, 6 steps) on 16 vCPUs (AMD EPYC).", "r²SCAN single point with band energies (12 atoms, 120 k-points, bands at 168 k-points): 44 s on 16 vCPUs (AMD EPYC).", "r²SCAN single point with density of states (12 atoms, 40 k-points, 320-point k-mesh for the density of states): 24 s on 16 vCPUs (AMD EPYC).", "r²SCAN+SOC single point with density of states (12 atoms, 40 k-points, 320-point k-mesh for the density of states): 1.8 min on 16 vCPUs (AMD EPYC).", "Together these used 1.8 vCPU-hours."]}}